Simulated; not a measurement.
{"formula": "VFeP", "space_group": "Pnma", "property": "altermagnetism and spin splitting", "method": {"name": "r²SCAN", "program": "dft", "known_error": "Its classing of a given order agreed with a second analysis for all 137 antiferromagnets in our tests, so it is as sure as the calculated order and structure."}, "notes": ["In the calculated order, spins are opposed in all of the V–V pairs at 2.92 Å and in none at 3.09 Å. The real crystal's pattern can be another."], "caution": "The crystal's structure or ground state is in some doubt; see the notes after the results.", "values": {"is_altermagnet": false, "largest_spin_moment_within_a_sphere_μB": 0.66}, "structure": {"cell": {"a": 5.855, "b": 3.486, "c": 6.623}, "sites": [["V", "4c", 0.0234, 0.25, 0.1761], ["Fe", "4c", 0.1428, 0.25, 0.5628], ["P", "4c", 0.2707, 0.25, 0.8782]], "relaxed_in": "r²SCAN", "starting_structure": "a calculated one from the Materials Project"}, "ground_state": {"method": "r²SCAN", "program": "dft", "energy_above_hull_meV_per_atom": 0, "magnetic_order": "antiferromagnetic"}, "notes_on_the_results": {"notes": ["It isn't an altermagnet, since an inversion takes one spin's atoms to the other's, which makes the two spins' bands the same at every k-point. None of the orders that were searched is one.", "The remaining notes are on the crystal's structure and ground state.", "Learned potentials relaxed some other structures of this formula and put them higher, and DFT didn't calculate them, so one may still be lower.", "DFT often gives a metal weak moments that the real one lacks, so this one's may not be real."]}}